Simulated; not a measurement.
{"formula": "La8AsSe3S4", "space_group": "R-3m", "property": "phonon-limited electrical resistivity", "method": {"name": "Harmonic phonons and their coupling to the electrons by linear response in r²SCAN, without spin–orbit coupling, and then the Boltzmann equation, whose result our own script scales to the converged plasma energy", "program": "dft", "known_error": "In our tests it gave 0.35 to 1.6 times the measured resistivities of 37 compounds, and typically 0.85 times."}, "notes": ["Se and S are ordered here on sites with like surroundings, over which a real sample may mix them at random. The resistivity is the ordered model's. Scattering by disorder is left out, and can far outweigh the phonons', so the disordered alloy's may be many times higher.", "The mesh of phonons stands for a supercell 12 Å wide. The electrons' smearing of 0.4 eV, with which the phonons were calculated, can hide a weak charge-density wave. For the sums over the Fermi surface, the phonons and their coupling were interpolated onto a much denser mesh.", "The resistivity that is given without an axis is the inverse of the conductivity's mean over directions, the mean free path is a mean too, and the plasma energy a root mean square.", "The wire is a square one along the best of three directions at right angles, whose walls scatter every electron diffusely. Wires in other directions may differ: in our two tests on cubic metals, they gave up to 7% more in NiAl, and about twice as much in ReO₃.", "In our tests on 20 superconductors, λ in r²SCAN was typically 1.5 times the value inferred from experiment."], "caution": "Some of these results are doubtful; see the notes after them.", "structure": {"cell": {"a": 8.458, "c": 20.783}, "sites": [["La", "6c", 0, 0, 0.2439], ["La", "18h", 0.1642, 0.8358, 0.0879], ["As", "3a", 0, 0, 0], ["Se", "9e", 0.5, 0, 0], ["S", "3b", 0, 0, 0.5], ["S", "9d", 0.5, 0, 0.5]], "relaxed_in": "r²SCAN+rVV10", "starting_structure": "a calculated one from the Alexandria database"}, "values": {"resistivity_300K_microohm_cm": 37, "resistivity_by_axis_300K_microohm_cm": {"a": 34, "c": 48}, "resistivity_rise_300K_percent_per_K": 0.35, "resistivity_77K_microohm_cm": 6.8, "resistivity_of_8nm_wire_along_best_of_three_axes_300K_microohm_cm": 59, "current_weighted_mean_free_path_300K_nm": 6.3, "drude_lifetime_300K_fs": 12, "electronic_thermal_conductivity_by_wiedemann_franz_300K_W_per_m_K": 20, "plasma_energy_eV": 3.3, "plasma_energy_by_axis_eV": {"a": 3.5, "c": 2.9}, "root_mean_square_fermi_speed_1e6_m_per_s": 0.5, "states_of_both_spins_at_fermi_level_per_eV_per_atom": 0.47, "electron_phonon_coupling_lambda": 0.32, "transport_electron_phonon_coupling": 0.36, "phonon_energy_below_which_half_of_the_transport_coupling_lies_meV": 12, "phonon_energy_below_which_half_of_the_resistivity_at_77K_lies_meV": 12}, "ground_state": {"method": "r²SCAN+rVV10", "program": "dft", "energy_above_hull_meV_per_atom": 5, "magnetic_order": "none"}, "notes_on_the_results": {"notes": ["The values aren't for the structure given, but for the one to which it relaxes again in r²SCAN without dispersion forces, where its volume is 1.2% larger.", "In μΩ cm, the resistivity is 1207 times the transport coupling, λ_tr, over the square of the plasma energy in eV, times 0.97 for how fully 300 K excites the phonons, and times 0.98 for the rest: the current favours the states that scatter least, and the bands change within kT of the Fermi level. The rise with temperature and the value at 77 K are by Ziman's formula, which at 77 K lay 10 to 80% above the full Boltzmann equation in our tests.", "The mean free path isn't scaled to the converged plasma energy, and its convergence with the mesh for the Fermi surface wasn't checked. With an eighth of the points on the mesh for the Fermi surface, the resistivity comes out 2% lower, and changes by up to 2% along single directions, and the wire's differs by 1%. The full mesh's density of states is within 3% of the converged one. The phonons' own mesh wasn't refined. At q = (0, 0, 1.5) and q = (0.5, 0, 0.5) in the reciprocal axes of the cell that is given, where a distortion would double the primitive cell, the phonons are merely interpolated, so an instability there could be missed."]}, "run_times": {"this_property": ["r²SCAN single point (16 atoms, 3×3×3 k-mesh): 13 s on 4 vCPUs (Intel Xeon).", "r²SCAN single point (16 atoms, 6×6×6 k-mesh): 27 s on 16 vCPUs (Intel Xeon).", "r²SCAN relaxation (16 atoms, 98 k-points, 4 steps): 17 s on 16 vCPUs (Intel Xeon).", "r²SCAN DFPT electron–phonon coupling with its ground state, Boltzmann resistivity and Eliashberg equations (16 atoms, 108 k-points, 4-point q-mesh, 2,048-point fine k- and q-mesh): 1.7 h on 60 vCPUs (Intel Xeon).", "Together these used 102 vCPU-hours."]}}